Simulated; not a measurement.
{"formula": "CuAu7Ga2Sb2", "space_group": "I4/mmm", "property": "Bader charges", "method": {"name": "r²SCAN, with Bader's analysis of the density", "program": "our DFT code", "known_error": "In our tests on over 100 crystals, our DFT code's and VASP's mean charges of an element differed by 0.01 e in the median, and by about 0.3 e at most, in perchlorates, where our DFT code's match a calculation with all the electrons."}, "notes": ["Sites are numbered by element in the order of the structure's list, and are given only where an element's atoms differ by 0.05 e or more.", "A Bader charge is not an oxidation state: in a salt it's usually smaller, and in an alloy it also counts how the atoms share the space.", "Our own script averages the atoms' charges, and gives any maximum of the density on a bond between two like atoms of a non-metal or metalloid to those atoms.", "Electrons between the atoms, as in an electride, count as an atom's unless the density has a maximum there.", "The values leave out spin–orbit coupling."], "values": {"mean_charges_e": {"Cu": 0.4, "Au": -0.41, "Ga": 0.69, "Sb": 0.54}, "charges_of_unlike_sites_e": {"Au1": -0.22, "Au2": -0.71, "Au3": -0.31}, "mean_basin_volumes_Å3": {"Cu": 11.8, "Au": 21.6, "Ga": 17.7, "Sb": 24.7}}, "structure": {"cell": {"a": 3.976, "c": 31.379}, "sites": [["Cu", "2a", 0, 0, 0], ["Au", "2b", 0, 0, 0.5], ["Au", "4e", 0, 0, 0.2998], ["Au", "8g", 0, 0.5, 0.0667], ["Ga", "4e", 0, 0, 0.3788], ["Sb", "4e", 0, 0, 0.2116]], "relaxed_in": "r²SCAN", "starting_structure": "a calculated one from the Alexandria database"}, "ground_state": {"method": "r²SCAN", "program": "our DFT code", "energy_above_hull_meV_per_atom": 75, "magnetic_order": "none"}, "notes_on_the_results": {"notes": ["The remaining notes are on the crystal's structure and ground state.", "The crystal's relaxation began in space group C2/m with 12 atoms in the primitive cell, and ended within 0.03 Å of the higher symmetry of space group I4/mmm."]}, "run_times": {"this_property": ["Our DFT code, r²SCAN single point with Bader charges (12 atoms, 405 k-points): 50 s on 16 vCPUs (Intel Xeon)."]}}